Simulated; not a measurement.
{"series": "The I1 stacking fault on (0 0 0 1) in wurtzite CdS, by normal strain", "what_changes": "the normal strain", "about": "These values are gathered from the members' own records, and the series may have further members that aren't given here. A pair of members is compared in the methods that have both. The methods disagree on it if two put it in opposite orders, each by more than any stated margin, and it's otherwise too close to tell if one is within that margin. Signs are counted likewise. A percentage is null where the mean size is within the margin. Agreement between methods doesn't show that they're right.", "quantities": [{"quantity": "the fault's energy, in mJ/m²", "methods_and_checks": [{"for": ["−3% of normal strain", "+3% of normal strain"], "about": "r²SCAN relaxed a member in the DFT code, with plane waves and PAW, and any other functional is a single point on that structure, scaled to its own volume but for HSE06 and TASK. The strain lies along the normal, with the plane's lattice held. Every functional's energy is at r²SCAN's constant normal stress, and counts the work done against that, which is most of the strain's effect, so their agreement on it says little. Against measured intrinsic, I2 and single Shockley faults in 20 semiconductors, the median error was 10% (6 mJ/m²) in r²SCAN, 11% in HSE06, 18% in PBEsol and 29% in LDA. r²SCAN missed by a factor of 1.7 to 4.6 in ZnO, where it was low, and in GaN, InN, BeO, ZnS and ZnSe, where it was high. Other stackings' energies weren't checked. The effect of strain or of carriers hasn't been checked against measurements."}, {"for": ["none"], "about": "r²SCAN relaxed a member in the DFT code, with plane waves and PAW, and any other functional is a single point on that structure, scaled to its own volume but for HSE06 and TASK. Against measured intrinsic, I2 and single Shockley faults in 20 semiconductors, the median error was 10% (6 mJ/m²) in r²SCAN, 11% in HSE06, 18% in PBEsol and 29% in LDA. r²SCAN missed by a factor of 1.7 to 4.6 in ZnO, where it was low, and in GaN, InN, BeO, ZnS and ZnSe, where it was high. Other stackings' energies weren't checked."}], "members": [{"member": "−3% of normal strain", "r2SCAN": 7.6, "HSE06": 7.8, "PBEsol": 4.9, "LDA": 2.8}, {"member": "none", "r2SCAN": 6.0, "HSE06": 5.9, "PBEsol": 3.6, "LDA": 2.2}, {"member": "+3% of normal strain", "r2SCAN": 4.8, "HSE06": 4.5, "PBEsol": 2.7, "LDA": 1.7}], "agreement": {"margin": 2.0, "all methods": {"on_each_member's_sign": {"agree": 2, "disagree": 0, "too_close_to_tell": 1}, "on_each_pair's_order": {"agree": 0, "disagree": 0, "too_close_to_tell": 3}}, "HSE06 against r2SCAN": {"on_each_member's_sign": {"agree": 3, "disagree": 0}, "on_each_pair's_order": {"agree": 1, "disagree": 0, "too_close_to_tell": 2}, "mean_difference": -0.0667, "mean_absolute_difference_as_percent_of_the_mean_size": 3.3, "mean_absolute_difference_in_changes_between_members_as_percent_of_their_mean_size": null}, "PBEsol against r2SCAN": {"on_each_member's_sign": {"agree": 3, "disagree": 0}, "on_each_pair's_order": {"agree": 1, "disagree": 0, "too_close_to_tell": 2}, "mean_difference": -2.4, "mean_absolute_difference_as_percent_of_the_mean_size": 39.1, "mean_absolute_difference_in_changes_between_members_as_percent_of_their_mean_size": null}, "LDA against r2SCAN": {"on_each_member's_sign": {"agree": 2, "disagree": 0, "too_close_to_tell": 1}, "on_each_pair's_order": {"agree": 0, "disagree": 0, "too_close_to_tell": 3}, "mean_difference": -3.9, "mean_absolute_difference_as_percent_of_the_mean_size": 63.6, "mean_absolute_difference_in_changes_between_members_as_percent_of_their_mean_size": null}}}, {"quantity": "the narrowing of the gap in the repeated cell, in eV", "methods_and_checks": [{"for": ["−3% of normal strain", "+3% of normal strain"], "about": "Repeating the fault confines an edge that it doesn't bind, which lessens a narrowing or makes it negative. A lone fault has no such part. r²SCAN relaxed a member in the DFT code, with plane waves and PAW, and any other functional is a single point on that structure, scaled to its own volume but for HSE06 and TASK. Against 12 measured falls of an exciton's energy at stacking faults, HSE06's narrowing had a median error of 23% (0.03 eV). It was within 15% for six of seven faults in 4H-SiC and 78% too large for the (4,1) fault, and 31 to 52% too small in GaN, ZnO and GaAs. Other boundaries' levels weren't checked. Cells half as long again moved five narrowings by 0.02 eV (14%) on average, and more than doubled 3C-SiC's, which is polar. The effect of strain or of carriers hasn't been checked against measurements."}, {"for": ["none"], "about": "Repeating the fault confines an edge that it doesn't bind, which lessens a narrowing or makes it negative. A lone fault has no such part. r²SCAN relaxed a member in the DFT code, with plane waves and PAW, and any other functional is a single point on that structure, scaled to its own volume but for HSE06 and TASK. Against 12 measured falls of an exciton's energy at stacking faults, HSE06's narrowing had a median error of 23% (0.03 eV). It was within 15% for six of seven faults in 4H-SiC and 78% too large for the (4,1) fault, and 31 to 52% too small in GaN, ZnO and GaAs. Other boundaries' levels weren't checked. Cells half as long again moved five narrowings by 0.02 eV (14%) on average, and more than doubled 3C-SiC's, which is polar."}], "members": [{"member": "−3% of normal strain", "HSE06": 0.016, "r2SCAN": 0.016, "TASK": 0.021}, {"member": "none", "HSE06": 0.009, "r2SCAN": 0.01, "TASK": 0.013}, {"member": "+3% of normal strain", "HSE06": 0.006, "r2SCAN": 0.007, "TASK": 0.009}], "agreement": {"margin": 0.01, "all methods": {"on_each_member's_sign": {"agree": 1, "disagree": 0, "too_close_to_tell": 2}, "on_each_pair's_order": {"agree": 0, "disagree": 0, "too_close_to_tell": 3}}, "r2SCAN against HSE06": {"on_each_member's_sign": {"agree": 1, "disagree": 0, "too_close_to_tell": 2}, "on_each_pair's_order": {"agree": 0, "disagree": 0, "too_close_to_tell": 3}, "mean_difference": 0.000667, "mean_absolute_difference_as_percent_of_the_mean_size": 6.5, "mean_absolute_difference_in_changes_between_members_as_percent_of_their_mean_size": null}, "TASK against HSE06": {"on_each_member's_sign": {"agree": 1, "disagree": 0, "too_close_to_tell": 2}, "on_each_pair's_order": {"agree": 0, "disagree": 0, "too_close_to_tell": 3}, "mean_difference": 0.004, "mean_absolute_difference_as_percent_of_the_mean_size": 38.7, "mean_absolute_difference_in_changes_between_members_as_percent_of_their_mean_size": null}}}]}